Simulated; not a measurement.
{"formula": "Mn2Pd3Pt2", "space_group": "C2/m", "property": "magnetic ground state among collinear orders", "method": {"name": "r²SCAN", "program": "dft", "known_error": "On metals of V to Ni other than oxides and halides in our tests, it told rightly whether a magnet has a net moment or is an antiferromagnet in 82 of 96, made strong magnets' net moments 14% too large on average, and gave moments to 13 of 22 that have no magnetic order. Its competing phases and elements may have used any of our builds. Put on one zero, their energies agreed within 0.13 meV per atom in nine of ten, but about one magnetic run in fifty ended in another state."}, "notes": ["The moments are spins alone, and a site's is that within a sphere whose radius is about 0.4 of its atom's shortest bond.", "A label such as Pd1 counts that element's sites, in the structure's order.", "The values with spin–orbit coupling rest on a further run, with no atom moved and the spins started along c. All the others leave it out.", "Plain r²SCAN's moments in the antiferromagnetic metals that we tested were about right where the measured ones are large, but 1 to 2 μB too high where those are about 2 μB or less. Plain r²SCAN also gives moments, small or large, to many metals that have no magnetic order."], "caution": "Some of these results are doubtful; see the notes after them.", "values": {"magnetic_order": "antiferromagnetic", "kind_of_order_is_decided_in_this_method": true, "net_moment_μB_per_formula_unit": 0.0, "site_moments_μB": {"Mn": [4.1, -4.1], "Pd1": [0.08, -0.08]}, "with_spin_orbit": {"sizes_of_spin_moments_μB": {"Mn": 4.09}}, "without_it_on_the_same_k_points": {"sizes_of_spin_moments_μB": {"Mn": 4.1}}, "list_of_orders": [{"order": "the ground state's order (spins opposed in all of the Mn–Mn pairs at 2.86 Å, none at 3.86 Å, none at 3.93 Å and all at 4.72 Å)", "energy_meV_per_magnetic_atom": -109}, {"order": "spins opposed in all of the Mn–Mn pairs at 2.86 Å, none at 3.86 Å, all at 3.93 Å and all at 4.72 Å", "energy_meV_per_magnetic_atom": -103}, {"order": "spins opposed in none of the Mn–Mn pairs at 2.86 Å, none at 3.86 Å, none at 3.93 Å and all at 4.72 Å", "energy_meV_per_magnetic_atom": -103}, {"order": "spins opposed in all of the Mn–Mn pairs at 2.86 Å, none at 3.86 Å, all at 3.93 Å and none at 4.72 Å", "energy_meV_per_magnetic_atom": -100}, {"order": "parallel spins", "energy_meV_per_magnetic_atom": 0}]}, "structure": {"cell": {"a": 8.802, "b": 3.854, "c": 6.232, "beta": 98.61}, "sites": [["Mn", "4i", 0.4263, 0, 0.2842], ["Pd", "2a", 0, 0, 0], ["Pd", "4i", 0.2834, 0, 0.8551], ["Pt", "4i", 0.1377, 0, 0.4259]], "relaxed_in": "r²SCAN", "starting_structure": "a calculated one from the Alexandria database"}, "ground_state": {"method": "r²SCAN", "program": "dft", "energy_above_hull_meV_per_atom": 41}, "notes_on_the_results": {"notes": ["By their coarse meshes of k-points, the list's energies can be several meV off.", "Spins are opposed in all of the Mn–Mn pairs at 2.81 Å and in none at 3.85 Å.", "This is the lowest state found from 12 collinear starts. The list's distances and energies, per Mn, are from rougher runs with fewer k-points, on the structure relaxed from parallel spins. With the two compared states relaxed and with the full k-points, this state lies 112 meV per Mn below parallel spins. The list leaves out further states, from −96 up.", "By our own fit to the orders' energies, the couplings compete. So a non-collinear order, which this search leaves out, may be lower."]}}